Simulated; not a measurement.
{"formula": "NaAuO2", "space_group": "Cmcm", "property": "Bader charges", "method": {"name": "r²SCAN, with Bader's analysis of the density", "program": "our DFT code", "known_error": "In our tests on over 100 crystals, our DFT code's and VASP's mean charges of an element differed by 0.01 e in the median, and by about 0.3 e at most, in perchlorates, where our DFT code's match a calculation with all the electrons."}, "notes": ["A Bader charge is not an oxidation state: in a salt it's usually smaller, and in an alloy it also counts how the atoms share the space.", "Our own script averages the atoms' charges, and gives any maximum of the density on a bond between two like atoms of a non-metal or metalloid to those atoms.", "The values leave out spin–orbit coupling.", "The remaining notes are on the crystal's structure and ground state.", "A real form can lie above another if it is made at high pressure or temperature. DFT can also misrank two forms, as r²SCAN puts rutile above anatase, and hcp Co above bcc.", "In our tests on compounds of Rh, Ir, Pd, Pt or Au with oxygen or a halogen, the gap in r²SCAN was typically 30 to 50% narrower than HSE06's, which may itself be too wide."], "values": {"mean_charges_e": {"Na": 0.89, "Au": 1.09, "O": -0.99}, "mean_basin_volumes_Å3": {"Na": 8.7, "Au": 18.9, "O": 15.5}}, "structure": {"cell": {"a": 3.549, "b": 11.238, "c": 5.885}, "sites": [["Na", "4c", 0, 0.2163, 0.25], ["Au", "4c", 0, 0.4967, 0.25], ["O", "8f", 0, 0.3786, 0.5069]], "relaxed_in": "r²SCAN", "starting_structure": "a calculated one from the Materials Project"}, "ground_state": {"method": "r²SCAN", "program": "our DFT code", "energy_above_hull_meV_per_atom": 51, "magnetic_order": "none"}, "notes_on_the_results": {"notes": ["The remaining notes are on the crystal's structure and ground state.", "The crystal lies 51 meV per atom above another structure of this formula, one built by analogy with a form of NaAuSe₂, in space group P2_1/c."]}, "run_times": {"this_property": ["Our DFT code, r²SCAN single point with Bader charges (8 atoms, 384 k-points): 12 s on 4 vCPUs (AMD EPYC)."]}}